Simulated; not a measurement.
{"formula": "CmHBr2", "space_group": "P6_3/mmc", "property": "magnetic ground state among collinear orders", "method": {"name": "r²SCAN+rVV10", "program": "dft", "known_error": "On compounds of Ce, Yb and the actinides in our tests, it told rightly whether a magnet has a net moment or is an antiferromagnet in 29 of 41, and gave moments to 30 of 43 that have no magnetic order."}, "notes": ["The moments are spins alone, and a site's is that within a sphere whose radius is about 0.4 of its atom's shortest bond.", "The values with spin–orbit coupling rest on a further run, with no atom moved and the spins started along c. All the others leave it out.", "Nearly all the compounds of Cm from which the hull is built are copies of like elements' compounds, so a missing competing phase is likelier than usual.", "The gap of a halide in r²SCAN+rVV10 is typically 25 to 35% too narrow, by our tests.", "With spin–orbit coupling a gap in r²SCAN+rVV10 is usually too narrow, so it needn't be nearer the real one than the gap without.", "The nearest spins form triangles, whose three spins can't all be opposed. So a non-collinear order, which this search leaves out, may be lower."], "caution": "Some of these results are doubtful; see the notes after them.", "values": {"magnetic_order": "antiferromagnetic", "kind_of_order_is_decided_in_this_method": true, "net_moment_μB_per_formula_unit": 0.0, "site_moments_μB": {"Cm": [6.3, -6.3]}, "with_spin_orbit": {"sizes_of_spin_moments_μB": {"Cm": 6.12}}, "without_it_on_the_same_k_points": {"sizes_of_spin_moments_μB": {"Cm": 6.3}}, "list_of_orders": [{"order": "the ground state's order (spins opposed in 2/3 of the Cm–Cm pairs at 3.91 Å, 2/3 at 6.77 Å and none at 7.01 Å)", "energy_meV_per_magnetic_atom": -7.3}, {"order": "spins opposed in 2/3 of the Cm–Cm pairs at 3.91 Å, 2/3 at 6.77 Å and all at 7.01 Å", "energy_meV_per_magnetic_atom": -7.3}, {"order": "spins opposed in 2/3 of the Cm–Cm pairs at 3.91 Å, 2/3 at 6.77 Å and half at 7.01 Å", "energy_meV_per_magnetic_atom": -7.3}, {"order": "spins opposed in 2/3 of the Cm–Cm pairs at 3.91 Å, 1/3 at 6.77 Å and all at 7.01 Å", "energy_meV_per_magnetic_atom": -7.3}, {"order": "parallel spins", "energy_meV_per_magnetic_atom": 0}]}, "structure": {"cell": {"a": 3.907, "c": 14.011}, "sites": [["Cm", "2b", 0, 0, 0.25], ["H", "2c", "1/3", "2/3", 0.25], ["Br", "4f", "1/3", "2/3", 0.6116]], "relaxed_in": "r²SCAN+rVV10", "starting_structure": "a calculated one, made by putting other elements into a structure from the Materials Project or the Crystallography Open Database, with its cell estimated from like compounds, by learned potentials and a fit to DFT's volumes"}, "ground_state": {"method": "r²SCAN+rVV10", "program": "dft", "energy_above_hull_meV_per_atom": 0}, "notes_on_the_results": {"notes": ["By their coarse meshes of k-points, the list's energies can be several meV off.", "Spins are opposed in 2/3 of the Cm–Cm pairs at 3.91 Å. The spins form alternating (100) layers, 3.4 Å apart.", "This is the lowest state found from eight collinear starts. The list's distances and energies, per Cm, are from rougher runs with fewer k-points, on the structure relaxed from parallel spins. With the two compared states relaxed and with the full k-points, this state lies 7.3 meV per Cm below parallel spins. The list leaves out further states, from −7.3 up."]}}